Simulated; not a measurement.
{"formula": "Y3ScO6", "space_group": "Ia-3", "property": "point defect", "of": {"defect": "Sc vacancy"}, "method": {"name": "r²SCAN supercell at one k-point, searched from several starting structures in PBEsol, corrected for its size, and set against HSE06's band edges", "program": "VASP 6.6.1, with our DFT code for the band edges and the permittivity, and pydefect 0.10.1 for the correction", "known_error": "This sort of defect wasn't checked systematically, but donors' levels deeper than 0.1 eV were 0.4 eV from measured ones on average, and anion vacancies' 0.6 eV, and localised holes were up to 0.8 eV too deep; formation energies were 0.5 eV off for Schottky and Frenkel pairs, nearly all in halides, and a like calculation of neutral oxygen vacancies was 0.8 eV off."}, "notes": ["The remaining notes are on the crystal's structure and ground state.", "The gap in r²SCAN is typically 20 to 30% too narrow, by our tests."], "caution": "Some of these results are doubtful; see the notes after them.", "values": {"host_band_gap_eV": 5.37, "stable_charges": null, "transition_levels": [{"charges": "+1/0", "above_valence_band_eV": 1.0, "below_conduction_band_eV": 4.37}, {"charges": "0/-1", "above_valence_band_eV": null, "below_conduction_band_eV": null}, {"charges": "-1/-2", "above_valence_band_eV": null, "below_conduction_band_eV": null}, {"charges": "-2/-3", "above_valence_band_eV": 1.73, "below_conduction_band_eV": 3.63, "kind": "hole localised at the defect"}], "formation_energy_with_fermi_level_at_valence_band_top_eV": {"+1": 5.3, "0": 6.3, "-1": null, "-2": 8.57, "-3": 10.31}, "formation_energy_with_fermi_level_in_mid_gap_eV": 2.26, "growth_for_these_energies": {"favours_the_defect": "most", "chemical_potentials_from_elements_at_0_K_eV": {"Sc": -7.99}, "in_equilibrium_with": ["the phases into which the crystal would decompose, in its place", "O₂ gas at 1000 K and 1 bar", "solid Sc₂O₃ from the Materials Project"]}, "opposite_growth": {"chemical_potentials_from_elements_at_0_K_eV": {"Sc": 0.0}, "in_equilibrium_with": ["the phases into which the crystal would decompose, in its place", "elemental Sc"], "adds_to_formation_energy_eV": 7.99}, "unpaired_electrons": {"+1": 0, "0": 1, "-1": 0, "-2": 1, "-3": 0}, "capture_of_a_carrier": {"charge_before": -2, "captures": "electron", "zero_phonon_line_eV": 3.63, "relaxation_energy_eV": 1.19, "mean_phonon_energy_meV": 52, "huang_rhys_factor": 22.8, "classical_barrier_to_nonradiative_capture_eV": 1.25, "emission_peak_if_radiative_eV": 2.44, "emission_width_at_300_K_eV": 0.67}}, "structure": {"cell": {"a": 10.421}, "sites": [["Y", "24d", 0.2856, 0, 0.25], ["Sc", "8a", 0, 0, 0], ["O", "48e", 0.0921, 0.1357, 0.6277]], "relaxed_in": "r²SCAN", "starting_structure": "an ordered model of a disordered alloy, made by putting other elements into a structure from the Materials Project or the Crystallography Open Database and relaxing it with the learned potential PET-OMat"}, "ground_state": {"method": "r²SCAN", "program": "our DFT code", "energy_above_hull_meV_per_atom": 29, "magnetic_order": "none"}, "notes_on_the_results": {"notes": ["Charges from +3 to −3 were calculated, in a supercell of 80 atoms whose images lie 10.4 Å apart. There, at one mean-value k-point, away from Γ, VASP relaxed 53 defect structures with PBEsol, and then, with r²SCAN, the best at each charge that the defect held. A relaxation stops, often at its first step in the second functional, once it is predicted to gain under 4 meV more in the first or 8 meV in the second, and that gain is counted. One that runs out of steps may have up to 50 meV left. The size correction (after Kumagai and Oba) uses a static permittivity of 14.5.", "Aligned by the mean electrostatic potential, HSE06's valence-band top lies 0.73 eV below r²SCAN's, and its conduction-band bottom 0.30 eV above r²SCAN's, whose gap is 4.34 eV with the supercell's settings. Unless it is said below, a deep level stays put while those edges move, so its depth changes by that edge's shift.", "The charges' crossing (0/−3) lies 1.33 eV above the valence-band top. At the level (−2/−3) the hole is localised on a pair of O that were 2.78 Å apart. Its energy is taken from the orbital that it empties, in the distorted cell with that orbital filled, since r²SCAN would spread it out, and moves with the valence-band top from r²SCAN to HSE06.", "At a charge of −3, its 6 nearest O (at first 2.17 Å away) move about 0.45 Å outwards. At a charge of 0, with one unpaired electron and 71% of the atoms' spin on two O, one O atom nearby moves 1.2 Å towards the site, and then has 1 O at 1.41 Å. At a charge of +1, one O atom nearby moves 1.5 Å towards the site, and then has 2 O at 1.49 Å. At a charge of +3, one O atom nearby moves 1.7 Å, and then has 2 O at 1.41 to 1.70 Å, while one other O atom moves 1.3 Å towards the site, and 4 atoms have between them formed 2 O–O bonds of 1.40 Å. At a charge of −2 the defect has the localised hole. It is shared by two O, which close from 2.78 to 2.49 Å and hold 55% and 24% of its orbital.", "These energies put the crystal 24 meV per atom above its competing phases of other formulas, which is within the functional's error, so it is taken as level with them, which narrows the chemical potentials' range or fixes them.", "At a charge of −2 the defect can capture an electron from the conduction-band bottom, which frees 3.63 eV. The atoms then move, by 2.6 amu^½ Å in mass-weighted distance, and give 1.19 eV to phonons, so the emission peaks at 2.44 eV. Of that relaxation, 0.30 eV is the correction for the cell's size, mostly for the ions' polarisation beyond it. The motion and its forces are only those within the cell. By the forces that set off that motion, the phonons' mean energy is 52 meV, and so the Huang–Rhys factor is 23. That makes the band 0.59 eV wide at half its height in the cold, and 0.67 eV at 300 K. The two states' parabolas cross 1.2 eV up, which is the classical barrier to capture without light. Any error in HSE06's gap passes into these energies. Stiff modes rule the phonons' mean energy, so the Huang–Rhys factor is a lower bound. In our tests in GaN, this method's emission peaks were 0.15 to 0.9 eV too low.", "At a charge of +2 at least one starting structure didn't settle, or rearranged the whole cell, and is left out. At a charge of −1 or above, the vacancy's holes can bond the anions around it in many ways. So further starting structures brought those anions together, or moved one towards the empty site. The most promising new structures, if any, were also relaxed in r²SCAN, and count where it finds them clearly lower. A still lower one isn't ruled out.", "At a charge of +3, but for the move of the valence-band top to HSE06's, holes are bound hardly more deeply than in the perfect crystal, if at all, and may lie on the host. So that charge isn't counted. The closed shell at a charge of −1 came out unstable beside a stable open one, from whose structure it wasn't started. So a lower form or spin of it may have been missed, and its energy and levels aren't settled. With the Fermi level at the valence-band top, Y on Sc's site and a distant vacancy of Y together cost 2.4 eV less, so there this vacancy may turn into such a pair. By this method a hole also traps itself in the perfect crystal, by 0.50 eV, so no more than the rest of its depth binds it to the defect. Whether a charge more positive than +1 is stable isn't known, since that turns on an energy that this method can't give.", "These numbers aren't settled, and are only for information. The charges that came out stable are +3, +1, 0, −2 and −3. With the Fermi level at the valence-band top, the formation energy came out at 4.68 eV at a charge of +3, 5.11 eV at +2 and 7.85 eV at −1. Counted from the valence-band top, the runs put the level (+3/+1) at 0.31 eV and the level (0/−2) at 1.13 eV.", "O₂ is taken as no richer than at 1000 K and 1 bar, and all else is at 0 K. With the Fermi level less than 1.93 eV below the conduction-band bottom its energy is below zero, so it would form until it had pushed the Fermi level back.", "The size correction reaches 1.7 eV, so the energy at a charge of −3 is less sure. Its structure at a charge of −1 isn't described here, and may differ by bonds that are broken or made. Only the nearest neighbours are listed, so longer bonds may be left out. HSE06 often makes so wide a gap too narrow, by a few tenths of an eV or, in the widest, by over 2 eV, so levels may lie further from one edge or both than is given, and one just inside the true gap may be missed. The edges' error also passes into the formation energies of charged states, and of those with a shallow or localised carrier.", "The remaining notes are on the crystal's structure and ground state.", "The crystal lies 29 meV per atom above another structure of this formula, one built by analogy with a form of Ho₃ScO₆, in space group R-3."]}, "run_times": {"this_property": ["Our DFT code, r²SCAN single point (40 atoms, 3×3×3 k-mesh): 14 s on 4 vCPUs (Intel Xeon).", "Our DFT code, HSE06 single point with band energies (40 atoms, 2×2×2 k-mesh, bands at 1 k-point): 62 s on 16 vCPUs (AMD EPYC).", "Our DFT code, r²SCAN single point with band energies (40 atoms, 32 k-points, bands at 4 k-points): 19 s on 4 vCPUs (Intel Xeon).", "Our DFT code, r²SCAN DFPT Γ-point phonons, permittivity and Born charges with their ground state (40 atoms, 3×3×3 k-mesh, further k-points of its own for the field's response): 97 s on 16 vCPUs (AMD EPYC).", "pydefect, finite-size charge corrections, 61 runs: 2 to 7 s each on 4 vCPUs, summing to 2.7 min.", "Its runs, timed or not, include those on the perfect crystal, and any on an element, but not those behind its hull of competing phases."]}}